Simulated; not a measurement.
{"formula": "C10H18O4Pb", "space_group": "P-1", "property": "Seebeck coefficient against doping and temperature", "of": {"carriers": "electrons"}, "method": {"name": "Boltzmann equation at a constant relaxation time, on r²SCAN's bands with spin–orbit coupling and without rVV10", "program": "The DFT code and BoltzTraP2 26.3.1", "known_error": "In our only tests with gaps over 1 eV in r²SCAN, on three oxides and TiCoSb, whose gaps reach 2.2 eV, it fell short of all 14 measured coefficients, typically by a third. Our checks add no k-points between the lines that a note describes, so a value can occasionally be off by several times what they show, above all where many bands cross near an edge, as in a supercell."}, "notes": ["Each mass is that of one parabolic band with as many electrons and the same conductivity or Seebeck coefficient.", "While one sign of carrier conducts, the coefficient depends on how the relaxation time changes with energy, and not on its length. The second set of values has scattering in proportion to the density of states, which in doped crystals missed measurements by more, nearly always falling short, and sometimes had the wrong sign.", "The highest power factor is sought among the dopings of 10¹⁷ to 10²¹ per cm³ that give the coefficient the carriers' own sign, and leave the Fermi level within 0.5 eV of the gap.", "Doping only moves the Fermi level in the static crystal's bands, which is crude at 10²¹ per cm³. Phonon drag and polarons are left out, and whether the crystal can be so doped or so heated isn't calculated.", "The remaining notes are on the crystal's structure and ground state.", "The gap in r²SCAN+rVV10 is typically 20 to 30% too narrow, by our tests.", "With spin–orbit coupling a gap in r²SCAN+rVV10 is usually too narrow, so it needn't be nearer the real one than the gap without."], "caution": "Some of these results are doubtful; see the notes after them.", "structure": {"cell": {"a": 4.59, "b": 7.12, "c": 17.781, "alpha": 91.51, "beta": 95.51, "gamma": 90.38}, "sites": [["Pb", "2i", 0.2229, 0.2568, 0.0411], ["H", "2i", 0.0365, 0.7001, 0.4895], ["H", "2i", 0.0747, 0.1305, 0.3128], ["H", "2i", 0.1436, 0.13, 0.458], ["H", "2i", 0.1422, 0.8556, 0.2275], ["H", "2i", 0.2017, 0.3621, 0.3155], ["H", "2i", 0.2127, 0.5406, 0.6092], ["H", "2i", 0.1772, 0.863, 0.3721], ["H", "2i", 0.2631, 0.3662, 0.4616], ["H", "2i", 0.2683, 0.5365, 0.7553], ["H", "2i", 0.2633, 0.6212, 0.2295], ["H", "2i", 0.2662, 0.2658, 0.6966], ["H", "2i", 0.3354, 0.7743, 0.6114], ["H", "2i", 0.3214, 0.6346, 0.3769], ["H", "2i", 0.3278, 0.3011, 0.8445], ["H", "2i", 0.4102, 0.7617, 0.7552], ["H", "2i", 0.3996, 0.0363, 0.6993], ["H", "2i", 0.4185, 0.0584, 0.8413], ["H", "2i", 0.4818, 0.1757, 0.5761], ["C", "2i", 0.0024, 0.2766, 0.3155], ["C", "2i", 0.0687, 0.2755, 0.4587], ["C", "2i", 0.0786, 0.7268, 0.8281], ["C", "2i", 0.1381, 0.6866, 0.6114], ["C", "2i", 0.2034, 0.6842, 0.7544], ["C", "2i", 0.2829, 0.7668, 0.0883], ["C", "2i", 0.3378, 0.7678, 0.2295], ["C", "2i", 0.3797, 0.7829, 0.3727], ["C", "2i", 0.4679, 0.1838, 0.6982], ["C", "2i", 0.4925, 0.7989, 0.1582], ["O", "2i", 0.1741, 0.6056, 0.0742], ["O", "2i", 0.1779, 0.2098, 0.1728], ["O", "2i", 0.215, 0.9027, 0.0452], ["O", "2i", 0.2282, 0.6958, 0.8904]], "relaxed_in": "r²SCAN+rVV10", "starting_structure": "a measured one from the Crystallography Open Database"}, "values": {"net_doping_per_cm3": [1e+18, 1e+19, 1e+20, 1e+21], "seebeck_coefficient_microvolt_per_K": {"300 K": [-666, -467, -266, -54], "600 K": [-703, -504, -305, -103], "900 K": [-727, -528, -330, -127]}, "seebeck_coefficient_with_scattering_by_density_of_states_microvolt_per_K": {"300 K": [-691, -492, -290, -49], "600 K": [-702, -504, -303, -83], "900 K": [-718, -519, -319, -111]}, "seebeck_coefficient_by_axis_microvolt_per_K": {"best conducting": {"300 K": [-666, -467, -266, -50], "600 K": [-698, -500, -300, -95], "900 K": [-720, -521, -322, -118]}, "second": {"300 K": [-673, -474, -278, -138], "600 K": [-781, -583, -386, -194], "900 K": [-808, -609, -410, -204]}, "third": {"300 K": [-589, -390, -186, 50], "600 K": [-622, -424, -222, 1], "900 K": [-648, -450, -249, -34]}}, "conductivity_over_relaxation_time_1e18_per_ohm_m_s": {"300 K": [0.004, 0.04, 0.4, 3.3], "600 K": [0.0034, 0.034, 0.33, 2.8], "900 K": [0.0028, 0.028, 0.27, 2.3]}, "conductivity_over_relaxation_time_by_axis_1e18_per_ohm_m_s": {"best conducting": {"300 K": [0.011, 0.11, 1.1, 9.5], "600 K": [0.0095, 0.095, 0.93, 7.7], "900 K": [0.0076, 0.076, 0.75, 6.2]}, "second": {"300 K": [0.00046, 0.0046, 0.045, 0.48], "600 K": [0.00057, 0.0057, 0.057, 0.71], "900 K": [0.00069, 0.0069, 0.07, 0.79]}, "third": {"300 K": [5.9e-05, 0.00059, 0.0052, 0.012], "600 K": [2.7e-05, 0.00026, 0.0024, 0.0096], "900 K": [1.5e-05, 0.00015, 0.0014, 0.0071]}}, "fermi_level_above_the_conduction_band_bottom_eV": {"300 K": [-0.16, -0.1, -0.04, 0.07], "600 K": [-0.35, -0.23, -0.1, 0.05], "900 K": [-0.55, -0.37, -0.19, 0.03]}, "conductivity_mass_in_electron_masses": {"300 K": [7.1, 7.1, 7.1, 8.5], "600 K": [8.4, 8.4, 8.5, 10], "900 K": [10, 10, 10, 12]}, "seebeck_mass_in_electron_masses": {"300 K": [3.8, 3.8, 3.6, 1.8], "600 K": [2.5, 2.5, 2.5, 1.9], "900 K": [2.0, 2.0, 2.0, 1.6]}, "highest_power_factor_over_relaxation_time_1e10_W_per_m_K2_s": {"300 K": 3.3, "600 K": 4.2, "900 K": 4.6}, "doping_at_that_power_factor_per_cm3": {"300 K": 2e+20, "600 K": 4e+20, "900 K": 5e+20}, "seebeck_coefficient_at_that_power_factor_microvolt_per_K": {"300 K": -190, "600 K": -190, "900 K": -192}, "gap_of_these_bands_eV": 4.38}, "ground_state": {"method": "r²SCAN+rVV10", "program": "dft", "energy_above_hull_meV_per_atom": 60, "magnetic_order": "none"}, "notes_on_the_results": {"notes": ["The electrons are so heavy that they may hop rather than move in bands, which the calculation assumes.", "The bands have a gap of 4.38 eV, against a gap of 4.64 eV without spin–orbit coupling.", "The sums count the calculated bands' states within 1.2 eV of the band edges, with BoltzTraP2's limit on the Fermi function's argument (fd._FD_XMAX) set to 60. For the second set, our script finds the mean squared velocity at each energy in bins of 0.005 meV, on up to eight randomly shifted k-meshes.", "BoltzTraP2 interpolated the bands from 1,636 k-points that symmetry leaves distinct, and misses further points near the edges by about 1 meV. The crystal's lattice planes lie up to 17.7 Å apart, so each k-point near a band edge was put on a line of 16 across the zone, at right angles to those planes. As a check, the sums were repeated with lines of half as many, and with a Fourier series that is smoother from one line to the next, each time with other random shifts. That changes the given tables of Seebeck coefficients and conductivities by 4% or less, with a coefficient's size taken as at least 86 μV/K and at most 500.", "The values without an axis are for grains of all orientations side by side. In so low a symmetry the axes are the conductivity's principal ones, which are found anew at each doping and temperature. It can conduct under 5% as well along the second and along the third as it does at best, so the coefficient there is of little use.", "The remaining notes are on the crystal's structure and ground state.", "Its volume ends 5% smaller than in the measured structure from which it began. The calculation leaves out thermal and zero-point expansion."]}, "run_times": {"this_property": ["r²SCAN single point, 2 runs (66 atoms): 10 s (16 k-points) and 28 s (80 k-points) on 16 vCPUs (AMD EPYC).", "r²SCAN single point with band energies, 2 runs (66 atoms, 16 k-points): 23 s (bands at 45 k-points) and 29 s (bands at 67 k-points) on 16 vCPUs (AMD EPYC).", "r²SCAN+SOC single point with band energies, 2 runs (66 atoms, 16 k-points): 51 s (bands at 42 k-points) and 3.6 min (bands at 171 k-points) on 16 vCPUs (Intel Xeon).", "r²SCAN+SOC single point with band energies, 8 runs (66 atoms, 16 k-points): from 2.9 min (bands at 184 k-points) to 5.6 min (bands at 183 k-points) on 16 vCPUs (Intel Xeon), summing to 30 min.", "BoltzTraP2, band interpolation and Boltzmann transport, 3 runs (66 atoms, 14 bands): from 17 s (820 irreducible k-points) to 96 s (1,636 irreducible k-points) on 4 vCPUs (Intel Xeon), summing to 3.0 min.", "Together these used 9.9 vCPU-hours."]}}